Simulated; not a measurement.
{"material": "HfO2 with Ce on 6.25% of the cation sites, as a (001) film at +2% biaxial strain", "wanted": "its permittivity, stiffness and piezoelectric constants", "series": ["Fluorite oxides with 2 Ce on cation sites, in a cell of 32 formula units, as a (001) film at +2% strain: the host changes", "HfO2 with 2 X on cation sites, in a cell of 32 formula units, as a (001) film at +2% strain: the element X changes", "HfO2 with 2 Ce on cation sites, in a cell of 32 formula units, as a (001) film: the strain changes", "HfO2 with n Ce on cation sites, in a cell of 32 formula units, as a (001) film at +2% strain: the number n changes"], "method": "Plane-wave PAW DFT in our DFT code, at 0 K, in a neutral periodic cell of 32 formula units, Hf30Ce2O64, with a smooth cutoff centred at 570 eV (510 in HSE06). Structures were searched with the learned potential PET-MAD, and relaxed on the forces of r²SCAN+rVV10. The cations are in one fixed quasi-random arrangement. The search for the tetragonal phase leans against forms in which Hf and Zr lose their eighth bond, so such a form can lie lower. The film is a bulk cell with no surfaces, whose plane is held at this strain from the same composition's stress-free polar phase (positive is tensile). It can stretch and shear out of that plane. The other phases are clamped to that plane, each in the lowest of the orientations that fit it best. One that wasn't found may last in an orientation that fits less well. Values in r²SCAN, PBEsol and LDA are each relaxed again in that functional, on its own lattice. Gaps are between the last filled and the first empty level on four k-points that include Γ, after a search for lower electronic states, and HSE06's are on the r²SCAN+rVV10 structures. Optical permittivities and Born charges are by perturbation theory, on k-points that our DFT code refines. The ions' harmonic response, the stiffness and the Berry phases are by finite differences on the k-point (¼, ¼, ¼).", "definitions": "Permittivities are relative and at fixed strain, stiffnesses are at fixed field, and piezoelectric constants are the proper ones. All are those of one domain, with no part from moving walls, hopping defects or a change of phase. Axes 1, 2 and 3 are x, y and z, which lie along or near each cell's a, b and c. In the polar phase a is the long axis, and c points along the polarisation as counted from the fluorite structure. The tetragonal phase has a cell like the fluorite's, and its fourfold axis is that of its largest shift, which is usually a. d33f is along the normal of the film, with the plane across it clamped. A mean is a third of the trace. Stiffnesses are the slopes of the stress in the strained state, and C13 is that of σ3. The effective polar frequency is that at which one vibration with all the Born charges' strength would give the ions' part of the permittivity. The shifts are means along axis 3, for a field or a strain along it, and linearity is tested only there. Coordinations are Hoppe's effective ones.", "known_errors": ["Mean errors of r²SCAN+rVV10 against measurements at room temperature, with marks that were set beforehand: monoclinic and polar fluorites' static permittivity, 17% on 4 values (mark 25%); bulk yttria-stabilised zirconia's static permittivity, 21% on 4 values (mark 20%) and 44% on 1 change with doping, which misses; doped tetragonal and cubic films' static permittivity, 41% on 6 values (mark 25%), which misses; yttria-stabilised zirconia's optical permittivity, 9% on 1 value (mark 10%).", "For HfO2 and its alloys alone, the sizes were off by these amounts: static permittivity −31 to +145% (8 values).", "For ZrO2 and its alloys alone, the sizes were off by these amounts: static permittivity −11 to +27% (6 values); optical permittivity +9% (1 value).", "Laboratories differ by up to about half on these permittivities. Stiffnesses, piezoelectric constants, strained films and uncompensated vacancies weren't checked against measurements.", "Against denser k-meshes, in one or two doped cells, the semilocal permittivities, stiffnesses and e33 moved by 0.2% at most, and the shears' e by under 2%, but the one k-point splits tetragonal HfO2's two equal principal values by up to 6%.", "In 16 polar cells VASP, along our DFT code's patterns of shifts, differed on average by 2.9% in the ions' part of ε33, 3.7% in e33 and 0.6% in C33.", "In 3 doped hafnias, the standard deviation between two or three quasi-random arrangements was 0 to 2% in the monoclinic phase's mean static permittivity, 1 to 5% in the polar one's, 18 to 39% in the tetragonal one's and 7 to 43% in e33.", "In 5 doped zirconias, the standard deviation between two or three quasi-random arrangements was 0 to 1% in the monoclinic phase's mean static permittivity, 1 to 10% in the polar one's, 2 to 7% in the tetragonal one's and 3 to 32% in e33."], "doubts": ["Some of these results are doubtful; see the notes after them."], "phases": {"polar orthorhombic (Pca2₁)": {"mean_static_permittivity": {"r²SCAN+rVV10": 24.5, "r²SCAN": 25.7, "PBEsol": 26.2, "LDA": 24.5}, "static_permittivity_normal_to_the_film": {"r²SCAN+rVV10": 24.8, "r²SCAN": 26.2, "PBEsol": 26.0, "LDA": 24.1}, "static_permittivity_11_22_33": {"r²SCAN+rVV10": [21.1, 27.7, 24.8], "r²SCAN": [21.4, 29.7, 26.2], "PBEsol": [22.5, 30.1, 26.0], "LDA": [21.5, 27.8, 24.1]}, "mean_optical_permittivity": {"r²SCAN+rVV10": 4.88, "r²SCAN": 4.85, "PBEsol": 5.32, "LDA": 5.35}, "e33_C_per_m2": {"r²SCAN+rVV10": -2.13, "r²SCAN": -2.14, "PBEsol": -2.05, "LDA": -2.11}, "e31_C_per_m2": {"r²SCAN+rVV10": -2.88, "r²SCAN": -3.53, "PBEsol": -2.8, "LDA": -2.19}, "e32_C_per_m2": {"r²SCAN+rVV10": -1.81, "r²SCAN": -1.97, "PBEsol": -1.77, "LDA": -1.61}, "e15_C_per_m2": {"r²SCAN+rVV10": -0.53, "r²SCAN": -0.66, "PBEsol": -0.53, "LDA": -0.39}, "e24_C_per_m2": {"r²SCAN+rVV10": 0.44, "r²SCAN": 0.37, "PBEsol": 0.48, "LDA": 0.55}, "d33f_pm_per_V": {"r²SCAN+rVV10": -5.96, "r²SCAN": -6.01, "PBEsol": -6.0, "LDA": -5.96}, "C11_C22_C33_GPa": {"r²SCAN+rVV10": [265, 379, 359], "r²SCAN": [206, 370, 359], "PBEsol": [257, 362, 344], "LDA": [319, 385, 356]}, "C23_C13_C12_GPa": {"r²SCAN+rVV10": [114, 75, 85], "r²SCAN": [110, 55, 62], "PBEsol": [112, 77, 85], "LDA": [122, 101, 112]}, "C44_C55_C66_GPa": {"r²SCAN+rVV10": [90, 73, 110], "r²SCAN": [87, 60, 101], "PBEsol": [83, 68, 103], "LDA": [89, 81, 116]}, "gap_eV": {"r²SCAN+rVV10": 2.27, "r²SCAN": 2.24, "PBEsol": 2.0, "LDA": 2.05, "HSE06": 3.86}, "lattice_constants_A": {"r²SCAN+rVV10": [5.357, 5.147, 5.013], "r²SCAN": [5.374, 5.159, 5.033], "PBEsol": [5.352, 5.146, 5.009], "LDA": [5.304, 5.106, 4.96]}, "what_explains_them_in_r²SCAN+rVV10": {"angles_deg": [89.7, 90.0, 90.0], "volume_per_cation_site_A3": 34.56, "density_g_per_cm3": 9.999, "by_element": {"Ce": {"coordination": 6.7, "bond_A": 2.279, "bader_charge_e": 2.42, "mean_born_charge_e": 5.43, "shift_against_O_pm_per_MV_per_cm": 1.04, "shift_against_O_pm_per_percent_of_strain": -1.97}, "Hf": {"coordination": 6.6, "bond_A": 2.145, "bader_charge_e": 2.74, "mean_born_charge_e": 5.23, "shift_against_O_pm_per_MV_per_cm": 0.82, "shift_against_O_pm_per_percent_of_strain": -1.38}, "O": {"coordination": 3.3, "bond_A": 2.151, "bader_charge_e": -1.36, "mean_born_charge_e": -2.62}}, "mean_stress_in_the_plane_GPa": 8.5, "anions'_mean_polar_shift_A": 0.259, "effective_polar_frequency_per_cm": 280, "ions'_part_of_the_permittivity_33": {"linear": 20.0, "between fields of ±1 MV/cm": 20.0}, "with_the_ions_clamped": {"e33_C_per_m2": 0.58, "C33_GPa": 425}, "ions'_part_of_e33_C_per_m2": {"linear": -2.71, "between strains of ±0.5%": -2.71}}}, "tetragonal (P4₂/nmc)": {"orientation": "It has its fourfold axis in the film's plane.", "mean_static_permittivity": {"r²SCAN+rVV10": 17.7}, "static_permittivity_normal_to_the_film": {"r²SCAN+rVV10": 19.2}, "static_permittivity's_principal_values": {"r²SCAN+rVV10": [13.9, 19.1, 20.1]}, "mean_optical_permittivity": {"r²SCAN+rVV10": 4.66}, "gap_eV": {"r²SCAN+rVV10": 2.57, "HSE06": 4.17}, "lattice_constants_A": {"r²SCAN+rVV10": [5.357, 5.147, 5.126]}, "share_of_Hf_and_Zr_with_eight_bonds_of_those_that_vacancies_allow": {"r²SCAN+rVV10": 0.0}, "no_value": {"r²SCAN": "It distorted past our own limits for counting it as that phase. It ended 0.42 Å rms from the pure tetragonal phase, with 12 atoms over 0.7 Å from its sites, and 29% of the way to the antipolar phase.", "PBEsol": "It distorted past our own limits for counting it as that phase. It ended 0.43 Å rms from the pure tetragonal phase, with 13 atoms over 0.7 Å from its sites, and 29% of the way to the antipolar phase.", "LDA": "It distorted past our own limits for counting it as that phase. It ended 0.42 Å rms from the pure tetragonal phase, with 11 atoms over 0.7 Å from its sites, and 29% of the way to the antipolar phase."}, "what_explains_them_in_r²SCAN+rVV10": {"angles_deg": [90.0, 81.4, 90.0], "volume_per_cation_site_A3": 34.93, "density_g_per_cm3": 9.892, "by_element": {"Ce": {"coordination": 6.6, "bond_A": 2.249, "bader_charge_e": 2.41, "mean_born_charge_e": 5.4, "shift_against_O_pm_per_MV_per_cm": 0.65}, "Hf": {"coordination": 6.5, "bond_A": 2.121, "bader_charge_e": 2.72, "mean_born_charge_e": 5.08, "shift_against_O_pm_per_MV_per_cm": 0.57}, "O": {"coordination": 3.3, "bond_A": 2.13, "bader_charge_e": -1.35, "mean_born_charge_e": -2.55}}, "mean_stress_in_the_plane_GPa": 0.2, "anions'_mean_tetragonal_shift_along_a_b_c_A": [0.39, 0.01, 0.01], "effective_polar_frequency_per_cm": 335, "ions'_part_of_the_permittivity_33": {"linear": 14.5, "between fields of ±1 MV/cm": 14.5}}}, "monoclinic (P2₁/c)": {"orientation": "It has its long axis (when stress-free) in the film's plane and its twofold axis in the film's plane.", "mean_static_permittivity": {"r²SCAN+rVV10": 18.2, "r²SCAN": 18.6, "PBEsol": 19.1, "LDA": 18.2}, "static_permittivity_normal_to_the_film": {"r²SCAN+rVV10": 20.7, "r²SCAN": 21.1, "PBEsol": 21.8, "LDA": 20.9}, "static_permittivity's_principal_values": {"r²SCAN+rVV10": [15.4, 18.4, 20.7], "r²SCAN": [15.8, 18.9, 21.2], "PBEsol": [16.2, 19.3, 21.9], "LDA": [15.4, 18.4, 20.9]}, "mean_optical_permittivity": {"r²SCAN+rVV10": 4.68, "r²SCAN": 4.66, "PBEsol": 5.09, "LDA": 5.11}, "gap_eV": {"r²SCAN+rVV10": 2.44, "r²SCAN": 2.41, "PBEsol": 2.16, "LDA": 2.22, "HSE06": 4.07}, "lattice_constants_A": {"r²SCAN+rVV10": [5.357, 5.147, 5.144], "r²SCAN": [5.374, 5.159, 5.156], "PBEsol": [5.352, 5.146, 5.143], "LDA": [5.304, 5.106, 5.1]}, "what_explains_them_in_r²SCAN+rVV10": {"angles_deg": [90.0, 99.5, 90.0], "volume_per_cation_site_A3": 34.97, "density_g_per_cm3": 9.88, "by_element": {"Ce": {"coordination": 6.6, "bond_A": 2.244, "bader_charge_e": 2.41, "mean_born_charge_e": 5.42, "shift_against_O_pm_per_MV_per_cm": 0.66}, "Hf": {"coordination": 6.7, "bond_A": 2.127, "bader_charge_e": 2.72, "mean_born_charge_e": 5.17, "shift_against_O_pm_per_MV_per_cm": 0.61}, "O": {"coordination": 3.4, "bond_A": 2.135, "bader_charge_e": -1.35, "mean_born_charge_e": -2.59}}, "mean_stress_in_the_plane_GPa": -0.1, "effective_polar_frequency_per_cm": 337, "ions'_part_of_the_permittivity_33": {"linear": 15.9, "between fields of ±1 MV/cm": 15.9}}}}, "changes": {"from": "HfO2 with Ce on 6.25% of the cation sites, as a (001) film at 0% biaxial strain", "the polar phase's static permittivity normal to the film": {"r²SCAN+rVV10": 1.9, "r²SCAN": 2.6, "PBEsol": 2.1, "LDA": 1.5, "methods_agree_on_the_sign": "yes"}, "the polar phase's e33, in C/m²": {"r²SCAN+rVV10": -0.65, "r²SCAN": -0.79, "PBEsol": -0.64, "LDA": -0.56, "methods_agree_on_the_sign": "yes"}, "the polar phase's d33 with its plane clamped, in pm/V": {"r²SCAN+rVV10": -2.19, "r²SCAN": -2.61, "PBEsol": -2.27, "LDA": -1.98, "methods_agree_on_the_sign": "yes"}, "the tetragonal phase's static permittivity normal to the film, with its fourfold axis in the film's plane": {"r²SCAN+rVV10": -102.6, "methods_agree_on_the_sign": "only one method", "note": "In at least one method the other case's tetragonal cell is far from its pure phase."}}, "r²SCAN+rVV10_structure_of_the_polar_phase": {"cell_A": [[10.713, 0.0, 0.0], [0.0, 10.294, 0.0], [-0.001, 0.05, 10.027]], "fractional_positions": {"Ce": "0.9901 0.9991 0.9959; 0.7596 0.4980 0.7475", "Hf": "0.9845 0.9917 0.4999; 0.0187 0.7554 0.7467; 0.0176 0.7558 0.2487; 0.9863 0.4910 0.0025; 0.9858 0.4923 0.4968; 0.0163 0.2607 0.7490; 0.0149 0.2606 0.2547; 0.7627 0.9915 0.7470; 0.7654 0.9917 0.2522; 0.7348 0.7614 0.0058; 0.7336 0.7595 0.4974; 0.7660 0.4925 0.2483; 0.7314 0.2579 0.9991; 0.7324 0.2532 0.4967; 0.4835 0.9932 0.0018; 0.4827 0.9905 0.4999; 0.5150 0.7600 0.7532; 0.5157 0.7568 0.2496; 0.4836 0.4928 0.0015; 0.4840 0.4899 0.5006; 0.5131 0.2534 0.7494; 0.5153 0.2571 0.2498; 0.2659 0.9905 0.7508; 0.2666 0.9925 0.2512; 0.2368 0.7539 0.9995; 0.2346 0.7565 0.4997; 0.2669 0.4911 0.7494; 0.2671 0.4925 0.2524; 0.2350 0.2614 0.0026; 0.2339 0.2554 0.5005", "O": "0.8591 0.8572 0.8732; 0.8885 0.8572 0.6256; 0.8624 0.8592 0.3774; 0.8814 0.8516 0.1305; 0.9392 0.5942 0.8254; 0.8255 0.5965 0.5589; 0.9357 0.5889 0.3163; 0.8163 0.5899 0.0678; 0.8697 0.3497 0.8801; 0.8900 0.3556 0.6211; 0.8611 0.3582 0.3758; 0.8883 0.3609 0.1290; 0.9259 0.0937 0.8056; 0.8138 0.0870 0.5643; 0.9330 0.0917 0.3200; 0.8115 0.0961 0.0772; 0.6110 0.8975 0.8769; 0.6356 0.8879 0.6258; 0.6112 0.8900 0.3767; 0.6363 0.8939 0.1278; 0.6788 0.6704 0.8297; 0.5746 0.6488 0.5808; 0.6836 0.6590 0.3211; 0.5678 0.6577 0.0746; 0.6046 0.3840 0.8790; 0.6303 0.3810 0.6201; 0.6117 0.3912 0.3735; 0.6378 0.3916 0.1253; 0.6809 0.1574 0.8216; 0.5667 0.1513 0.5736; 0.6801 0.1568 0.3219; 0.5645 0.1588 0.0728; 0.3648 0.8568 0.8762; 0.3874 0.8567 0.6256; 0.3615 0.8577 0.3758; 0.3900 0.8589 0.1262; 0.4344 0.5911 0.8240; 0.3201 0.5914 0.5720; 0.4337 0.5923 0.3244; 0.3199 0.5916 0.0749; 0.3603 0.3579 0.8755; 0.3862 0.3561 0.6257; 0.3624 0.3574 0.3762; 0.3873 0.3582 0.1263; 0.4283 0.0914 0.8237; 0.3171 0.0911 0.5744; 0.4319 0.0916 0.3233; 0.3149 0.0922 0.0736; 0.1206 0.8827 0.8700; 0.1386 0.8911 0.6234; 0.1111 0.8902 0.3754; 0.1451 0.8841 0.1291; 0.1860 0.6544 0.8218; 0.0705 0.6556 0.5724; 0.1831 0.6559 0.3243; 0.0686 0.6585 0.0712; 0.1146 0.3913 0.8767; 0.1386 0.3897 0.6266; 0.1139 0.3909 0.3772; 0.1391 0.3979 0.1275; 0.1751 0.1500 0.8310; 0.0677 0.1574 0.5715; 0.1824 0.1569 0.3241; 0.0696 0.1727 0.0789"}}, "notes_on_the_results": {"doubts": ["In r²SCAN+rVV10 the tetragonal cell has distorted with the cell's own period, and only 0% of the Hf and Zr that could have eight bonds keep them. That can halve its permittivity."]}, "run_times": ["one phase's search with PET-MAD, and its r²SCAN+rVV10 relaxations in our DFT code, 6 runs (96 atoms): 307 to 519 s each on 4 vCPUs (AMD EPYC).", "one phase's r²SCAN+rVV10 relaxations in our DFT code as a clamped film, with starts and steps from PET-MAD, 3 runs (96 atoms): 135 to 326 s each on 8 vCPUs (AMD EPYC).", "r²SCAN+rVV10 relaxations and responses to fields and strains, for 3 phases, in our DFT code (96 atoms): 3,502 s on 16 vCPUs (AMD EPYC).", "the phases relaxed again in r²SCAN, in our DFT code, with steps from PET-MAD (96 atoms): 289 s on 8 vCPUs (AMD EPYC).", "r²SCAN relaxations and responses to fields and strains, for 2 phases, in our DFT code (96 atoms): 1,984 s on 16 vCPUs (AMD EPYC).", "the phases relaxed again in PBEsol, in our DFT code, with steps from PET-MAD (96 atoms): 121 s on 8 vCPUs (AMD EPYC).", "PBEsol relaxations and responses to fields and strains, for 2 phases, in our DFT code (96 atoms): 1,151 s on 16 vCPUs (AMD EPYC).", "the phases relaxed again in LDA, in our DFT code, with steps from PET-MAD (96 atoms): 163 s on 8 vCPUs (AMD EPYC).", "LDA relaxations and responses to fields and strains, for 2 phases, in our DFT code (96 atoms): 1,677 s on 16 vCPUs (AMD EPYC).", "HSE06 single points in our DFT code, with a search for lower electronic states (96 atoms): 41 s on one H200."]}